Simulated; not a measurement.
{"formula": "Mg3AsN", "space_group": "P4/mbm", "property": "band gap under pressure", "method": {"name": "r²SCAN, from cells of slightly less and more volume with the shape and atoms relaxed, at 0 K", "program": "dft", "known_error": "In our tests of r²SCAN on nine mostly stiff crystals without moments, the gap's dE/d ln V was on average 1.0 eV from the measured one and its dE/dP 7 meV per GPa, though a soft crystal's error per GPa can be many times that."}, "notes": ["The remaining notes are on the crystal's structure and ground state.", "The gap in r²SCAN is typically 20 to 30% too narrow, by our tests."], "caution": "Some of these results are doubtful; see the notes after them.", "values": {"gap_slope_with_pressure_meV_per_GPa": null, "gap_slope_with_log_volume_eV": null, "least_direct_gap_slope_with_log_volume_eV": null, "hydrostatic_bulk_modulus_GPa": 93.9}, "structure": {"cell": {"a": 5.942, "c": 4.213}, "sites": [["Mg", "2a", 0, 0, 0], ["Mg", "4h", 0.2289, 0.7289, 0.5], ["As", "2d", 0, 0.5, 0], ["N", "2b", 0, 0, 0.5]], "relaxed_in": "r²SCAN", "starting_structure": "a calculated one from the Open Quantum Materials Database"}, "ground_state": {"method": "r²SCAN", "program": "dft", "energy_above_hull_meV_per_atom": 0, "band_gap_eV": 2.02, "magnetic_order": "none"}, "notes_on_the_results": {"notes": ["With 2% less and more volume (steps of 0.02 in ln V), and the shape and atoms relaxed, the pressure changes by +1.96 and −1.80 GPa, which is a bulk modulus of 93.9 GPa. Each 1% of volume changes a by 0.32% and c by 0.35%.", "The r²SCAN gap changes by +4 meV when squeezed and by −20 meV when stretched. Those make no single slope. The squeezed side alone gives a dE/d ln V of −0.22 eV and the stretched side −1.01, and neither counts as a result.", "The least direct gap changes by +4 meV when squeezed and by −20 meV when stretched. Those make no single slope. The squeezed side alone gives a dE/d ln V of −0.22 eV and the stretched side −1.01, and neither counts as a result."]}, "run_times": {"this_property": ["r²SCAN relaxation in a fixed cell, 5 runs (10 atoms, 250 k-points): from 8 s (1 step) to 14 s (3 steps) on 4 vCPUs (AMD EPYC), summing to 57 s.", "r²SCAN single point with band energies, 3 runs (10 atoms, 72 k-points, bands at 58 k-points): 5 to 9 s each on 4 vCPUs (AMD EPYC), summing to 19 s.", "Together these used 5.1 vCPU-minutes."]}}